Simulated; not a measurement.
{"formula": "ZnSe", "space_group": "P6_3mc", "property": "surface energy and band edges", "of": {"face": "(1 0 -1 0)", "termination": "half a plane of ZnSe, with ZnSe at 1.16 Å beneath it as cut"}, "method": {"name": "r²SCAN on a slab, with HSE06 for the band edges that are marked so", "program": "dft", "known_error": "In our tests on ten faces, ionisation energies were on average 0.4 eV off in HSE06 and 0.8 in r²SCAN, and up to 1.1 and 1.7 too low (MgO), and seven faces' affinities 0.3 and 0.4 eV off on average, and up to 0.9 and 1.2; the surface energy is untested."}, "notes": ["The band edges are the crystal's own, and leave out the face's states in the gap.", "The cut leaves half of one plane on each side, and a face that ends in a whole plane can have very different values.", "The cut breaks 7.6 Zn–Se (2.45 Å) bonds per nm², for the two new faces together.", "The slab is bare and stoichiometric. A learned potential (PET-OMat) chose its cut and starting positions, from which r²SCAN relaxed it, with its middle held. A reconstruction may have been missed.", "The remaining notes are on the crystal's structure and ground state.", "A crystal with this formula and space group has been made, but this one began from another, predicted structure, and needn't have the same arrangement of atoms.", "The gap in r²SCAN is typically 20 to 30% too narrow, by our tests."], "structure": {"cell": {"a": 4.005, "c": 19.65}, "sites": [["Zn", "2a", 0, 0, 0], ["Zn", "2b", "1/3", "2/3", 0.1669], ["Zn", "2b", "1/3", "2/3", 0.8333], ["Se", "2a", 0, 0, 0.1251], ["Se", "2b", "1/3", "2/3", 0.2917], ["Se", "2b", "1/3", "2/3", 0.9581]], "relaxed_in": "r²SCAN", "starting_structure": "a calculated one from the Alexandria database", "slab": {"atoms": 60, "thickness_A": 17.3, "surface_cell": {"a": 4.0, "b": 19.65, "gamma": 90.0}}}, "values": {"surface_energy_J_per_m2": 0.65, "ionisation_energy_eV": 6.02, "electron_affinity_eV": 4.14, "ionisation_energy_hse06_eV": 6.38, "electron_affinity_hse06_eV": 3.95, "gap_at_face_eV": 0.87, "filled_surface_states_above_valence_top_eV": 0.82, "empty_surface_states_below_conduction_bottom_eV": 0.19, "tensile_surface_stress_averaged_over_directions_N_per_m": -0.1, "outer_atoms_move_out_from_slab_middle_A": {"Zn": -0.56, "Se": 0.2}}, "measured": ["Measured on ZnSe (F-43m): electron affinity 4.09 eV (approximate value).", "Measured on ZnSe (F-43m): electron affinity 3.9 eV.", "Measured on ZnSe (cubic, F-43m): electron affinity 4.09 eV.", "Measured on ZnSe (F-43m): ionisation energy 6.7 eV (approximate value).", "Measured on ZnSe (phase not stated): ionisation energy 6.82 eV (photothreshold).", "Measured on ZnSe (F-43m): surface energy 0.6 J/m² ((110) face, fracture energy, fracture experiments)."], "ground_state": {"method": "r²SCAN", "program": "dft", "energy_above_hull_meV_per_atom": 0, "magnetic_order": "none"}, "notes_on_the_results": {"notes": ["Another cut of this face gives 0.72 J/m²."]}, "run_times": {"this_property": ["The learned potential PET-OMat, first guess at the structure, which DFT may not use (12 atoms): 9 s on 4 vCPUs (Intel Xeon).", "The learned potential PET-OMat, screening and relaxations of candidate slabs, 3 runs (at most 128 atoms): from 49 s (1 face) to 3.9 min (13 faces) on 16 vCPUs (Intel Xeon), summing to 6.3 min.", "r²SCAN relaxation in a fixed cell, 11 runs (cell with vacuum): from 23 s (36 atoms, 4 k-points, 7 steps) to 3.6 min (144 atoms, 2 k-points, 5 steps) on 16 vCPUs, summing to 13 min.", "r²SCAN single point, 13 runs: from 19 s (36 atoms, 10 k-points, cell with vacuum) to 4.2 min (144 atoms, 4 k-points, cell with vacuum) on 16 vCPUs, summing to 19 min.", "r²SCAN single point, 7 runs: from 23 s (12 atoms, 72 k-points) to 2.2 min (36 atoms, 10 k-points, cell with vacuum) on 4 vCPUs (Intel Xeon), summing to 8.0 min.", "r²SCAN single point with band energies, 5 runs (cell with vacuum): from 89 s (60 atoms, 14 k-points, bands at 15 k-points) to 13 min (144 atoms, 4 k-points, bands at 9 k-points) on 16 vCPUs, summing to 29 min.", "r²SCAN single point with band energies, 2 runs (12 atoms, bands at 1 k-point): 13 s (50 k-points) and 16 s (72 k-points) on 4 vCPUs (Intel Xeon).", "HSE06 single point (12 atoms, 72 k-points): 30 s on 16 vCPUs (AMD EPYC).", "HSE06 single point, 5 runs (cell with vacuum): from 99 s (36 atoms, 4 k-points) to 8.2 min (36 atoms, 10 k-points) on 16 vCPUs, summing to 21 min.", "Together these used 24 vCPU-hours.", "These runs were for 5 cuts of its faces together."]}}